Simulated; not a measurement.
{"formula": "Sr3N2", "space_group": "R-3", "property": "lattice thermal conductivity", "of": {"temperature_K": 600}, "method": {"name": "the phonons' Boltzmann equation with three-phonon, four-phonon and isotope scattering but none by electrons, and wave-like tunnelling between branches, on forces from r²SCAN", "program": "The DFT code, phono3py 4.13 and FourPhonon 1.3, with our own scripts for the force constants", "known_error": "In our tests near 300 K, some in PBEsol, crystals that were too anharmonic for this method or had imaginary modes came out at 0.3 to 4 times the measured value."}, "notes": ["In r²SCAN the crystal has no gap, or one of under 0.1 eV. Heat that electrons carry, which is most of a good metal's, is left out, and so is their scattering of phonons. In our test, InAs, InSb and black phosphorus, whose calculated gaps are under 0.1 eV, came within 13% of their measured conductivities. Cu, TiC and θ-TaN came within 15% of the lattice's part in published calculations that have that scattering, but W was 4 times as high. Al was about 2 to 3.5 times as high as published even without it. TiN, HfN, TaC and NbC, which were checked for their high values, were 4 to 9 times as high as published lattice parts.", "The supercells' electrons are smeared by 0.2 eV, which weakens any anomaly that comes from the Fermi surface.", "Wavevectors q are in the reciprocal axes of the conventional cell."], "caution": "Some of these results are doubtful; see the notes after them.", "structure": {"cell": {"a": 6.622, "c": 18.857}, "sites": [["Sr", "18f", 0.0124, 0.3084, 0.0954], ["N", "3a", 0, 0, 0], ["N", "3b", 0, 0, 0.5], ["N", "6c", 0, 0, 0.1885]], "relaxed_in": "r²SCAN", "starting_structure": "a calculated one from the Alexandria database"}, "values": {"conductivity_W_per_m_K": null}, "ground_state": {"method": "r²SCAN", "program": "dft", "energy_above_hull_meV_per_atom": 49, "magnetic_order": "none"}, "notes_on_the_results": {"notes": ["The conductivity isn't settled, since at 600 K the calculated widths of its phonons are on average 8.4% of their frequencies, and we trust this perturbation theory only up to 8%. The fitted force constants give no imaginary phonon.", "The solution itself came to 1.67 W/(m K), as a mean over directions. That and the figures below may be far off, and count as no values. In our tests, crystals that were too anharmonic mostly came out at 0.4 to 0.9 times their measured conductivities, but CuI at 4 times. The force constants were fitted to the forces in 142 randomly displaced supercells, without the long-range forces of Born charges, which need a gap.", "By direction, the solution came to 1.93 W/(m K) in the plane of a and b, and 1.16 along c.", "The heat capacity is 1.69 MJ/(m³ K). In displacements as large as classical thermal motion's, the cubic forces are 25% of the harmonic ones. The strongest bonds set that figure, which says little of a loosely held atom. Over all the modes, most of which carry little heat, the phonons' widths are on average 8.4% of their frequencies. Four-phonon collisions make 9% of the scattering of those that carry the heat.", "Half of the heat is carried by phonons below 48 cm⁻¹, and nine tenths below 123, in a spectrum that reaches 429 and whose widest gap runs from 194 to 216. Half is carried by free paths of over 12 nm, in modes that hold 1.2% of the heat capacity. Half is carried by phonons that are faster than 2.4 km/s, and half by those that live longer than 4.7 ps. These medians follow whichever modes still carry the heat, so more scattering can raise them.", "By frequency, in steps of 20 cm⁻¹ from zero, the shares of the heat are 13, 27, 25, 14, 7, 3, 2, 2 and 2%, with 4% above 180. By branch, counted from the lowest at each wavevector, the first 6 carry 21, 31, 31, 2, 1 and 1%, and the other 24 together 13%.", "These are the 8 modes with the largest shares of the heat on this mesh of 1,089 wavevectors, each with its number of equivalent wavevectors, its frequency, speed and lifetime, and their joint share: branch 3 at q = (1/11, 0, 0), ×6, 25 cm⁻¹, 4.7 km/s, 27 ps, 7.1%; branch 2 at q = (1/11, 0, 0), ×6, 14 cm⁻¹, 2.7 km/s, 52 ps, 4.4%; branch 2 at q = (1/11, 0, 1/3), ×6, 20 cm⁻¹, 2.5 km/s, 28 ps, 2.0%; branch 3 at q = (0, 0, 1/3), ×2, 23 cm⁻¹, 3.9 km/s, 24 ps, 1.8%; branch 3 at q = (1/11, 0, 1/3), ×6, 33 cm⁻¹, 4.1 km/s, 9.0 ps, 1.7%; branch 3 at q = (1/11, 1/11, 0), ×6, 44 cm⁻¹, 4.6 km/s, 8.6 ps, 1.7%; branch 2 at q = (0, 1/11, 1/3), ×6, 20 cm⁻¹, 2.5 km/s, 24 ps, 1.7%; branch 3 at q = (0, 1/11, 1/3), ×6, 32 cm⁻¹, 4.0 km/s, 9.0 ps, 1.6%. The modes nearest Γ also stand for the longer waves that the mesh misses, so their shares, and those of the lowest frequencies, depend on the mesh.", "It would be 8% higher without four-phonon scattering, the same with one isotope of each element, and 1% lower by relaxation times, which treat every collision as resisting the flow. Tunnelling between modes gives 19% of it, or 0.31 W/(m K), which is left out of the shares of the heat above. Our own correction for the longest sound waves, which phono3py's mesh samples poorly, gives 9% of the conductivity. In grains of 100 nm, whose walls scatter every phonon, it is 1.39 W/(m K), or 83% as much. That includes 0.31 W/(m K) of tunnelling, which was calculated again with the walls' scattering added to the modes' widths. Of the heat in those grains, tunnelling aside, half is carried below 54 cm⁻¹ and nine tenths below 146, and the lowest three branches carry 78%. With tunnelling, the conductivity within such a grain is 1.61 W/(m K) along a, 1.61 along b and 0.96 along c. Tunnelling isn't calculated again for the mean values without four-phonon scattering and with one isotope of each element, but is held at 0.31 W/(m K).", "By the fitted force constants, the lowest optical mode at Γ is 95 cm⁻¹, with 98% of its kinetic energy on Sr; and the lowest mode of the waves that double the cell, at q = (0, 0, 3/2), is 41 cm⁻¹, moving the atoms mostly perpendicular to c, with 93% of its kinetic energy on Sr. A mode can be low because its atoms are heavy, so these shares needn't show which atom is held most loosely.", "At 600 K its phonons are strongly damped. Heat then also shifts their frequencies, which is left out, and can change the value by a third or more.", "A separate calculation of its harmonic spectrum, by frozen waves, found no imaginary mode at its own wavevectors.", "The remaining notes are on the crystal's structure and ground state.", "Another structure of this formula, one from the Materials Project in space group Ia-3, lies 29 meV per atom below the crystal.", "The ground state's bands, in r²SCAN, touch or overlap only slightly, and that functional can close a real gap."]}, "run_times": {"this_property": ["Drawing of randomly displaced supercells: 2 s on 4 vCPUs (AMD EPYC).", "r²SCAN single point, 146 runs: from 13 s (30 atoms, 32 k-points) to 76 s (50 atoms, 36 k-points) on 16 vCPUs, summing to 81 min.", "phono3py and FourPhonon, phonon Boltzmann transport with three-phonon scattering and randomly sampled four-phonon processes, after a fit of force constants to given forces (10 atoms, 1,089 three-phonon q-points): 4.2 min on 16 vCPUs (Intel Xeon).", "Together these used 23 vCPU-hours."]}}